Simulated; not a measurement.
{"material": "amorphous SiO₂/largely crystalline HfO₂ with an oxide layer of 75% Sc and 25% In", "family": "dipole layers between amorphous silica and largely crystalline hafnia", "design": {"dopant": "Sc", "codopant": "In", "share": 25}, "added_cations_1e14_per_cm2": {"In": 1.81, "Sc": 5.44}, "method": "Learned potentials made this structure. NEP89 quenched the two films, and PET-MAD relaxed them, and then, with every mass set to 25 u, melted the middle of the stack at 5000 K, held it at 3200 K for 4.5 ps, cooled it to 1400 K in 9 ps and then to 100 K, and relaxed it. r²SCAN at 500 eV (PAW, Γ point, dipole correction) then relaxed it for up to 12 steps, towards 0.12 eV/Å. Atoms tagged 0 stayed where the potentials put them, and those tagged 2 moved as one body. The undoped stacks' and crystalline oxides' values were calculated beforehand in the DFT code, with the same PAW files. A threshold shift is the vacuum step of a blank, which is the same stack with a layer of HfO₂, less this stack's.", "check_against_measurements": "This method missed its check: for six elements, differences between mean shifts were 0.32 V off, where 0.25 was allowed and predicting no change gives 0.44. That supports a large change's direction, and not its size. The other quantities are unchecked. No measured shift was compared for In. Measured with Sc alone, in other stacks: −0.05 V for a whole film of its oxide, with fixed charge taken out (Adachi et al., ECS Transactions 11(4), 157, 2007).", "limits": "There is no silicon channel, gate metal or fixed charge, and the layer was put at the interface by hand. The potentials have no explicit long-range electrostatics. PET-MAD's energies favour large dipoles more than r²SCAN's do, so it probably exaggerates differences between layers. The slab's free faces can set its gap. The melt's height is fixed by an assumed volume for each oxide, which the added thickness mostly repeats.", "note": "This is one small glass. Its step scatters from glass to glass by 0.6 to 1.2 V, depending on the layer, so only the mean of many is a prediction. A state's shares are as the DFT code divides it among the atoms, and another division would give other shares.", "zero_of_the_shifts": "The blank only adds HfO₂ to HfO₂, which should shift nothing, yet its vacuum step lies 0.26 ± 0.05 V from that of the stack with no layer, for an unknown cause. So the zero of these shifts is unsure by about that much, and those from the blank were mostly more negative than the measured ones. This layer's mean shift is negative from the blank and positive from the stack with no layer, so the calculation doesn't show which way it moves a threshold.", "threshold_shift_of_all_cells_V": {"mean": -0.006, "standard_error": 0.071, "cells": 124, "mean_from_the_stack_with_no_layer": 0.261}, "r2SCAN": {"vacuum_step_hafnia_less_silica_eV": -2.408, "slab_gap_eV": 3.122, "highest_filled_state_shares": {"Si": 0.03, "O": 0.94, "Hf": 0.0, "Sc": 0.02, "In": 0.0}, "lowest_empty_state_shares": {"Si": 0.02, "O": 0.5, "Hf": 0.26, "Sc": 0.03, "In": 0.2}, "threshold_shift_V": 0.715, "largest_force_left_eV_per_angstrom": 0.08, "dopants": {"In": {"effective_coordination_number": 4.49, "oxygen_bond_angstrom": 2.097, "share_of_its_oxygens_on_Si": 0.56, "share_of_its_oxygens_on_Hf": 0.78}, "Sc": {"effective_coordination_number": 4.52, "oxygen_bond_angstrom": 2.065, "share_of_its_oxygens_on_Si": 0.5, "share_of_its_oxygens_on_Hf": 0.64}}, "Si_O_Si_bridges": 38, "oxygens_on_one_Si": 20, "O_O_bonds": 0}, "structure_from_the_learned_potentials": {"cell_angstrom": [10.5, 10.5, 29.0], "elements": "Si O O O O O Si O O O O O Si Si O Si O O O Si O O O Si O Si Si Si O O Si Si O Si Si Si O O O Si Si O Si O O Si O O O O O Si O Si O O O O Si O Si O Si O O O O O O O O O O O O O O O Hf Hf O O O O O Hf Hf Hf Hf O O O O O O O Hf O Hf Hf O Hf O Hf Hf O O O O O Hf O O O O O O Hf O O O Hf O O Hf Hf O Hf O O Hf O Hf Hf O Hf O O O O O O Hf Hf O Sc O O Sc O In Sc Sc O O O In Sc Sc O O O O O", "tags": "11011111001111111000010010000111011000100000100000101010101000101110011111122212122121211121221121222221222111211212211212111112221221221112221111111111111111111111", "positions_angstrom": [[9.708, 0.882, 11.592], [2.325, 4.704, 12.902], [5.498, 1.942, 7.833], [7.086, 8.462, 14.603], [9.881, 9.757, 11.623], [3.889, 4.365, 10.132], [3.528, 5.899, 9.614], [1.318, 0.0, 14.635], [8.62, 5.064, 6.733], [3.021, 6.167, 8.04], [4.481, 8.928, 11.051], [7.642, 3.487, 13.161], [5.627, 7.877, 10.592], [7.551, 2.892, 11.642], [4.912, 5.176, 13.507], [8.272, 0.541, 16.158], [6.499, 7.468, 11.901], [2.45, 4.68, 5.83], [6.457, 4.384, 8.062], [3.416, 8.642, 6.294], [3.221, 0.674, 7.473], [8.361, 5.917, 9.169], [1.993, 8.897, 7.09], [6.089, 3.212, 7.011], [0.661, 7.59, 12.496], [8.752, 9.887, 7.355], [2.376, 6.126, 6.525], [6.188, 8.374, 7.845], [5.011, 3.895, 6.007], [3.924, 1.756, 9.976], [3.762, 4.066, 13.43], [4.496, 3.033, 10.842], [9.232, 0.253, 6.056], [9.232, 5.188, 10.301], [0.234, 1.118, 14.401], [0.744, 7.982, 7.617], [3.233, 3.182, 7.826], [9.786, 8.64, 7.528], [0.91, 7.961, 9.22], [7.53, 5.58, 7.849], [8.826, 3.444, 6.634], [0.48, 1.343, 7.673], [0.002, 1.269, 6.114], [3.533, 9.895, 5.264], [2.524, 6.549, 10.694], [3.462, 3.5, 6.226], [7.404, 2.807, 6.163], [4.726, 8.61, 7.228], [8.807, 0.345, 8.675], [3.287, 2.171, 5.32], [9.359, 6.296, 11.49], [3.953, 1.818, 8.375], [0.032, 1.543, 12.846], [2.821, 0.724, 5.867], [4.027, 2.885, 12.378], [9.991, 2.781, 5.707], [8.148, 1.376, 11.676], [9.069, 2.975, 8.177], [8.528, 4.597, 13.942], [6.768, 6.92, 7.427], [9.789, 1.638, 8.734], [0.836, 6.633, 6.687], [4.0, 9.356, 12.529], [7.237, 9.408, 7.181], [6.426, 8.643, 9.425], [10.351, 1.59, 10.255], [0.269, 4.799, 10.066], [3.229, 7.18, 5.613], [1.272, 0.677, 5.353], [7.931, 6.087, 13.696], [8.962, 1.43, 17.372], [8.463, 3.85, 10.762], [3.209, 3.495, 14.882], [8.702, 5.472, 20.137], [8.708, 1.842, 20.084], [9.967, 5.391, 23.687], [1.91, 5.396, 23.726], [7.478, 3.648, 21.918], [8.324, 0.157, 19.047], [0.762, 0.141, 23.307], [2.4, 9.472, 12.399], [10.004, 3.64, 21.73], [1.911, 8.89, 23.726], [1.604, 6.468, 14.866], [4.711, 5.402, 23.668], [6.753, 4.634, 16.977], [3.342, 8.895, 22.192], [9.438, 3.649, 19.712], [5.972, 6.836, 13.778], [3.933, 8.9, 19.536], [4.713, 1.902, 23.67], [0.667, 6.821, 18.635], [10.004, 7.142, 21.73], [4.752, 7.147, 21.709], [0.742, 4.987, 16.64], [6.317, 6.272, 15.919], [8.595, 5.398, 22.214], [3.345, 5.35, 20.058], [8.594, 1.898, 22.214], [0.762, 7.143, 23.308], [7.48, 7.15, 21.918], [6.003, 0.15, 23.302], [4.711, 8.9, 23.666], [4.589, 0.409, 19.344], [0.763, 3.642, 23.309], [2.224, 0.142, 21.908], [4.752, 3.646, 21.713], [3.486, 1.904, 20.146], [0.555, 2.522, 15.26], [5.398, 2.216, 18.461], [6.004, 3.649, 23.301], [3.461, 6.793, 17.934], [3.672, 0.409, 17.541], [7.151, 5.4, 23.731], [5.153, 8.874, 16.455], [2.226, 3.646, 21.911], [9.967, 8.898, 23.686], [0.272, 7.117, 16.313], [5.743, 5.072, 18.812], [1.913, 1.892, 23.726], [8.918, 8.964, 19.947], [6.004, 7.15, 23.298], [8.871, 7.039, 17.35], [8.362, 3.95, 18.07], [4.821, 6.961, 19.425], [1.353, 4.496, 14.674], [8.393, 4.279, 15.545], [3.343, 1.895, 22.194], [7.154, 1.902, 23.736], [7.476, 0.152, 21.92], [6.995, 8.004, 16.728], [7.151, 8.901, 23.732], [3.342, 5.397, 22.194], [4.526, 3.592, 19.55], [2.223, 7.145, 21.907], [8.594, 8.901, 22.212], [3.285, 3.756, 17.886], [4.724, 0.177, 13.12], [10.133, 4.634, 13.61], [4.751, 0.148, 21.713], [9.971, 1.892, 23.682], [10.002, 0.138, 21.727], [9.347, 7.141, 19.307], [2.045, 5.271, 18.392], [0.66, 3.764, 18.886], [4.19, 2.377, 16.69], [4.336, 8.169, 13.656], [6.773, 0.912, 15.748], [9.11, 7.71, 12.872], [6.101, 2.928, 10.946], [9.842, 3.29, 16.758], [1.012, 5.693, 11.636], [3.349, 8.858, 17.357], [5.652, 3.427, 16.07], [6.501, 7.598, 18.636], [8.247, 9.668, 17.093], [5.693, 10.026, 14.725], [1.51, 8.575, 14.134], [1.139, 8.743, 10.947], [6.492, 10.437, 19.245], [1.636, 8.52, 16.448], [9.25, 0.608, 14.894], [9.985, 8.017, 14.737], [4.97, 6.632, 9.793]]}, "structure_after_r2SCAN": {"cell_angstrom": [10.5, 10.5, 29.0], "elements": "Si O O O O O Si O O O O O Si Si O Si O O O Si O O O Si O Si Si Si O O Si Si O Si Si Si O O O Si Si O Si O O Si O O O O O Si O Si O O O O Si O Si O Si O O O O O O O O O O O O O O O Hf Hf O O O O O Hf Hf Hf Hf O O O O O O O Hf O Hf Hf O Hf O Hf Hf O O O O O Hf O O O O O O Hf O O O Hf O O Hf Hf O Hf O O Hf O Hf Hf O Hf O O O O O O Hf Hf O Sc O O Sc O In Sc Sc O O O In Sc Sc O O O O O", "tags": "11011111001111111000010010000111011000100000100000101010101000101110011111122212122121211121221121222221222111211212211212111112221221221112221111111111111111111111", "positions_angstrom": [[9.476, 0.96, 11.629], [1.954, 4.842, 12.944], [5.498, 1.942, 7.833], [6.568, 8.605, 14.731], [9.578, 9.833, 11.636], [3.8, 4.393, 10.082], [3.515, 5.935, 9.607], [1.113, 0.102, 14.617], [8.62, 5.064, 6.733], [3.021, 6.167, 8.04], [4.325, 9.014, 11.002], [7.347, 3.595, 13.108], [5.518, 7.988, 10.603], [7.331, 2.938, 11.625], [4.554, 5.286, 13.532], [7.929, 0.652, 16.191], [6.368, 7.668, 11.964], [2.45, 4.68, 5.83], [6.457, 4.384, 8.062], [3.416, 8.642, 6.294], [3.221, 0.674, 7.473], [8.329, 5.933, 9.18], [1.993, 8.897, 7.09], [6.089, 3.212, 7.011], [0.401, 7.716, 12.348], [8.752, 9.887, 7.355], [2.376, 6.126, 6.525], [6.188, 8.374, 7.845], [5.011, 3.895, 6.007], [3.807, 1.767, 9.975], [3.397, 4.179, 13.429], [4.283, 3.068, 10.858], [9.232, 0.253, 6.056], [9.111, 5.119, 10.316], [-0.024, 1.2, 14.492], [0.744, 7.982, 7.617], [3.233, 3.182, 7.826], [9.786, 8.64, 7.528], [0.868, 7.956, 9.238], [7.53, 5.58, 7.849], [8.826, 3.444, 6.634], [0.48, 1.343, 7.673], [0.002, 1.269, 6.114], [3.533, 9.895, 5.264], [2.528, 6.573, 10.69], [3.462, 3.5, 6.226], [7.404, 2.807, 6.163], [4.726, 8.61, 7.228], [8.807, 0.345, 8.675], [3.287, 2.171, 5.32], [9.161, 6.173, 11.554], [3.953, 1.818, 8.375], [-0.28, 1.612, 12.934], [2.821, 0.724, 5.867], [3.691, 3.013, 12.362], [9.991, 2.781, 5.707], [7.92, 1.428, 11.673], [9.069, 2.975, 8.177], [8.093, 4.714, 13.99], [6.768, 6.92, 7.427], [9.789, 1.638, 8.734], [0.836, 6.633, 6.687], [3.72, 9.444, 12.437], [7.237, 9.408, 7.181], [6.362, 8.694, 9.429], [10.25, 1.58, 10.303], [0.154, 4.775, 10.078], [3.229, 7.18, 5.613], [1.272, 0.677, 5.353], [7.554, 6.218, 13.722], [8.518, 1.592, 17.426], [8.288, 3.796, 10.692], [2.808, 3.601, 14.872], [8.05, 5.675, 20.149], [8.022, 2.087, 20.11], [9.259, 5.614, 23.71], [1.202, 5.619, 23.749], [6.77, 3.871, 21.941], [7.714, 0.369, 19.091], [0.054, 0.364, 23.329], [2.124, 9.596, 12.27], [9.297, 3.863, 21.752], [1.203, 9.113, 23.749], [1.204, 6.646, 14.91], [4.004, 5.625, 23.69], [6.161, 4.773, 17.008], [2.635, 9.118, 22.214], [8.834, 3.869, 19.716], [5.603, 6.971, 13.81], [3.329, 9.107, 19.531], [4.005, 2.125, 23.692], [0.001, 7.024, 18.673], [9.296, 7.365, 21.753], [4.045, 7.37, 21.732], [0.176, 5.178, 16.64], [5.764, 6.431, 15.947], [7.887, 5.621, 22.237], [2.701, 5.589, 20.084], [7.887, 2.121, 22.236], [0.055, 7.366, 23.331], [6.772, 7.373, 21.941], [5.295, 0.373, 23.324], [4.004, 9.123, 23.688], [3.96, 0.632, 19.386], [0.056, 3.865, 23.331], [1.516, 0.365, 21.931], [4.044, 3.868, 21.736], [2.808, 2.121, 20.172], [0.227, 2.616, 15.371], [4.744, 2.415, 18.535], [5.297, 3.872, 23.324], [2.875, 7.02, 17.952], [3.027, 0.632, 17.593], [6.444, 5.623, 23.754], [4.574, 9.139, 16.48], [1.519, 3.868, 21.934], [9.26, 9.122, 23.708], [-0.306, 7.306, 16.228], [5.108, 5.248, 18.816], [1.206, 2.115, 23.748], [8.241, 9.153, 19.98], [5.297, 7.373, 23.321], [8.286, 7.24, 17.28], [7.829, 4.153, 18.043], [4.2, 7.162, 19.445], [0.973, 4.659, 14.726], [7.782, 4.366, 15.558], [2.636, 2.118, 22.217], [6.447, 2.124, 23.759], [6.768, 0.375, 21.942], [6.394, 8.19, 16.775], [6.444, 9.124, 23.754], [2.635, 5.62, 22.216], [3.848, 3.809, 19.565], [1.516, 7.368, 21.929], [7.886, 9.124, 22.235], [2.641, 3.988, 17.888], [4.407, 0.271, 13.057], [9.71, 4.715, 13.853], [4.043, 0.371, 21.735], [9.264, 2.115, 23.705], [9.295, 0.362, 21.75], [8.651, 7.343, 19.272], [1.396, 5.522, 18.419], [0.101, 4.033, 19.008], [3.518, 2.573, 16.731], [3.966, 8.244, 13.561], [6.515, 1.097, 15.616], [8.778, 7.723, 12.698], [5.872, 2.958, 10.994], [9.302, 3.449, 16.692], [0.927, 5.875, 11.492], [2.738, 9.087, 17.372], [5.101, 3.496, 16.167], [5.944, 7.741, 18.706], [7.706, 9.836, 17.175], [5.267, 10.25, 14.762], [1.152, 8.653, 14.031], [0.821, 8.984, 10.866], [5.87, 10.66, 19.229], [0.998, 8.699, 16.51], [9.056, 0.601, 15.059], [9.593, 8.153, 14.547], [4.951, 6.669, 9.848]]}, "run_times": ["melt and quench of 2 cells with the learned potential PET-MAD, 64 runs (164 atoms): 2,433 to 5,319 s each on 4 vCPUs (AMD EPYC, Intel Xeon).", "r²SCAN relaxation, 126 runs (164 atoms): 102 to 1,076 s each on 16 vCPUs (AMD EPYC, Intel Xeon).", "HSE06 single point, 4 runs (164 atoms): 652 to 1,494 s each on 16 vCPUs (AMD EPYC, Intel Xeon)."]}